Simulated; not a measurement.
{"formula": "Sr2AuTe", "space_group": "Cmcm", "property": "Mössbauer parameters", "of": {"nucleus": "197Au"}, "method": {"name": "r²SCAN+rVV10", "program": "dft", "known_error": "Those of linear gold(I) were 11 to 38% too small, and those of square-planar gold(III) up to 1.9 mm/s off, most of all where the measured one is near zero."}, "notes": ["Spin–orbit coupling is left out, which can move the gradients at and beside Au and Te. In our tests it moved some heavy elements' by next to nothing, and Bi's in Bi₂Se₃ by over half.", "Where the asymmetry is near 1, the signs and Vzz's axis say little.", "The line was fitted to shifts from −1.47 to +2.45 mm/s, so one outside that range may be further off."], "structure": {"cell": {"a": 4.525, "b": 25.039, "c": 4.711}, "sites": [["Sr", "4c", 0, 0.0601, 0.25], ["Sr", "4c", 0, 0.3232, 0.25], ["Au", "4c", 0, 0.4648, 0.25], ["Te", "4c", 0, 0.1893, 0.25]], "relaxed_in": "r²SCAN+rVV10", "starting_structure": "a calculated one from the Alexandria database"}, "values": {"sites": {"Au": {"isomer_shift_mm_per_s": null, "quadrupole_splitting_mm_per_s": 1.31, "Vzz_1e21_V_per_m2": 11.1, "asymmetry": 0.88, "Vzz_axis": "along a"}}}, "ground_state": {"method": "r²SCAN+rVV10", "program": "dft", "energy_above_hull_meV_per_atom": 91, "magnetic_order": "none"}, "notes_on_the_results": {"notes": ["The parameters are for atoms at rest. Velocities are for the γ ray of 77.3 keV. The splitting has the sign of eQVzz, for the ground level's tabulated quadrupole moment Q of +547 mb (Stone, IAEA, INDC(NDS)-0833, 2021).", "At Au the isomer shift comes out as +5.97 mm/s.", "By Löwdin's projections in the DFT code, Au's d orbitals hold 9.72 electrons, and dxy + dx²−y² − (dxz + dyz)/2 − dz² is +0.01, with z along the axis of Vzz. These counts move charge from anions to cations, so they compare only between sites with like neighbours, and to about 0.03 electron. A positive imbalance makes Vzz more positive, but uneven p orbitals, which aren't counted, often outweigh it.", "The isomer shift is against a source in Pt, from the density at the nucleus by a straight line that is fitted to the measured shifts of 12 sites. It misses those by nearly a fifth of their range, so the shift isn't given as a value."]}, "run_times": {"this_property": ["r²SCAN+rVV10 single point with electric field gradients (8 atoms, 1,620 k-points): 3.0 min on 4 vCPUs (Intel Xeon).", "r²SCAN+rVV10 single point with electric field gradients on a coarser k-mesh as a check (8 atoms, 720 k-points): 91 s on 4 vCPUs (Intel Xeon).", "r²SCAN+rVV10 single point (8 atoms, 432 k-points): 13 s on 16 vCPUs (AMD EPYC).", "Together these used 22 vCPU-minutes."]}}